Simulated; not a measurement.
{"fragment": "HF", "formula": "HF", "covered_by": "F*, 18 in the cell, or 14.5 a nm²", "face": "tetragonal WSi₂(112)", "about": "Part of a network of reactions for the thermal atomic layer deposition of WSi2 on itself. The slab was cut from the crystal at rev-vdW-DF2's lattice (a = 3.226, c = 7.858 Å), and is 8.4 Å thick, with its lowest 57% of atoms held and Si outermost. In rev-vdW-DF2 it had the lowest surface energy of 19 endings of 9 low-index faces that aren't polar, each in its smallest cell, at chemical potentials midway between those of the film's equilibria with its two neighbouring solids. In rev-vdW-DF2's tests of this slab with Cl, CO and an adatom, a finer k-mesh than the energies' moved an energy of adsorption by up to 0.005 eV (0.3%), a wider cell (where the site was the same) by 0.04 eV (2.4%), and more held layers by 0.09 eV (5.5%), where the percentages are of those energies' mean size. Its outer atoms shift off their symmetric places, in patterns that lie within 0.02 eV a cell of one another. The film is taken to be this form of the crystal, though it may grow in another, or be amorphous.", "method": "Plane-wave PAW DFT in our DFT code. rev-vdW-DF2 made the structures and vibrations, from starts that learned potentials proposed, and r²SCAN+rVV10, optB88-vdW and RPBE are single points on those structures. optB88-vdW is close kin to rev-vdW-DF2, so their agreement shows little. RPBE has no dispersion, so it binds large fragments too weakly, to the slab and to each other. A star marks what is adsorbed. Energies are electronic, with no zero-point energy unless they say so. PET-MAD ran with D3 dispersion. The slab is W24Si60, with its lowest 48 atoms held, in a cell of 1.24 nm² by 25 Å, with a dipole correction. Its k-mesh is 2×2 shifted for structures and 3×3 for energies, which are extrapolated from a Gaussian smearing of 0.2 eV. Each energy had a search for lower electronic states. rev-vdW-DF2's also tested for a magnet, and the other methods have spin only where it found one. In a bond or a structure the slab's atoms are marked (s) and the layer's (l), and z is from the slab's highest atom under the layer alone. Atoms count as bonded within 1.22 times the sum of their covalent radii plus 0.1 Å, and hollows of different stacking aren't told apart. Wavenumbers are with the slab held still, so by the reduced mass the stretch of a bond to one of its atoms is too low, by up to about half where that atom is much the lighter. The layer is held still too, so the stretch of a heavy atom's bond to one of its light atoms can be several times too low. The layer's copies are spectators, and whatever the equation names is added to them. Every structure has that same count, which stay whole on the slab but are arranged anew, and its energy is taken against the layer alone, as its own search arranged it, which needn't be the lowest way. What is added can squeeze the spectators into the rest of a small cell, which can cost more than on a wide face at this coverage. Only a metal atom that is added, bare or in a complex, may bond to spectators, and not if one of its ligands is their like. Any other bond to one counts as another species, and so as another step. Whether such a layer would form, or last at a process's temperature, isn't tested here.", "the_layer_alone_in_rev-vdW-DF2": {"copies_by_their_bonds": {"F to 1 Si": 12, "F to 1 Si and 1 W": 4, "F to 2 Si": 2}, "it_rebuilds_the_face": "It moves atoms of the slab by up to about 1.5 Å."}, "known_errors": ["Against 9 binding energies of H, O and small molecules on Ru, Rh and Ir, derived from measurements, the mean absolute error was 0.33 eV (29% of the mean size) in rev-vdW-DF2, 0.49 (43%) in r²SCAN+rVV10, 0.33 (29%) in optB88-vdW and 0.29 (25%) in RPBE. In rev-vdW-DF2, all of them were too strong. RPBE's error is mostly that of NH₃ and two alkanes, which it binds too weakly or not at all. In rev-vdW-DF2, 7 differences between them of over 0.2 eV (0.61 on average) were 25% off, and 100% had the right sign. So rev-vdW-DF2 missed our pass mark (0.2 eV and 25%, with differences under 50% off and 85% right in sign). Trends between faces are barely tested. No measured case had a halogen, a precursor or a large ligand, or was on Mo or a compound.", "That check is of clean faces. Among spectators only two values were checked, water's binding among O on Ru and CO's barrier to burning among O on Rh (with 0.44 of a layer, against the measured 0.5), and the mean absolute error was 0.18 eV (20% of the mean size) in rev-vdW-DF2, 0.33 (37%) in r²SCAN+rVV10, 0.18 (21%) in optB88-vdW and 0.27 (30%) in RPBE. These are too few for a pass.", "A lower arrangement may exist. A fragment that is no step's reactant has seldom had such a start.", "Of 161 random states and tops on covered faces, a search twice as long from another seed found one lower by over 0.1 eV for 29 (18%), by 1.12 eV at most, and only a higher one for 25. It found one for 1 of the 2 that had none.", "In 14 random cases with no spin in the narrower cells, VASP's r²SCAN+rVV10 gave the saddles' heights over their two ends within 0.008 eV of this program's on average (1.0% of their mean size), and 0.04 eV at worst."], "search": "The learned potential PET-MAD relaxed 124 starts, and then 64 changes to the lowest. Some were set aside, as one of the slab's atoms left its site (6 starts); a spectator rose out of contact with the slab (4 starts); it broke up (2 starts); it bonded to a spectator (2 starts); it left the surface (1 start). Another learned potential relaxed the lowest again. DFT relaxed 5 of the proposed structures.", "reaction": "HF(g) → HF*", "its_energy_eV": {"covered": {"rev-vdW-DF2": -0.32, "r²SCAN+rVV10": -0.38, "optB88-vdW": -0.37, "RPBE": -0.05, "range": "0.33 eV, 118% of their mean size (0.06 eV without RPBE)", "signs": "agree"}, "clean": {"rev-vdW-DF2": -0.26, "r²SCAN+rVV10": -0.3, "optB88-vdW": -0.27, "RPBE": -0.08}}, "rise_from_the_clean_face_eV": {"rev-vdW-DF2": -0.07, "r²SCAN+rVV10": -0.07, "optB88-vdW": -0.09, "RPBE": 0.03, "range": "0.12 eV, of values near zero (0.02 eV without RPBE)", "signs": "too near zero to tell"}, "in_rev-vdW-DF2": {"bonded": "no bond to the slab", "bonded_on_the_clean_face": "no bond to the slab", "bonds_to_the_slab_Å": "none, and the nearest contact is 2.83 Å", "own_bonds_Å": {"F1–H2": 0.94}, "bader_charge_e": 0.0, "bader_charges_e": {"F1": -0.71, "H2": 0.71}, "work_function_eV": {"the_layer_alone": 6.65, "with_it": 6.53}, "wavenumbers_cm-1": "70 86 109 332 474 3759", "to_the_nearest_spectators_Å": ["H2–F(l) 1.96", "F1–F(l) 2.91", "F1–F(l) 3.12"], "structure_Å": "F1 0.00 0.00 1.21; H2 0.91 0.05 1.47; F(l) 2.69 -0.08 0.68; F(l) 0.17 -2.42 -0.39; F(l) -2.38 -1.53 -0.11"}, "notes_on_the_results": {"doubts": ["HF*, with the layer, moves an atom of the slab by about 1.79 Å, so it doesn't simply lie on the face as that was cut."]}, "run_times": ["a search for a fragment's layers with the learned potential PET-MAD (113 atoms): 4,293 s on 16 vCPUs (AMD EPYC).", "anneals by molecular dynamics, and relaxations with a learned potential, and not DFT (102 atoms): 101 s on one shared H100.", "relaxations with a learned potential, and not DFT, 2 runs (102 to 104 atoms): 2 s each on one shared H100.", "rev-vdW-DF2 relaxation of a slab in our DFT code, 10 runs (102 to 104 atoms): 83 to 295 s each on 16 vCPUs (AMD EPYC, Intel Xeon).", "rev-vdW-DF2 single point on a slab in our DFT code, with a search for lower electronic states, 5 runs (102 to 104 atoms): 22 to 601 s each on 16 vCPUs (AMD EPYC, Intel Xeon).", "a search for a fragment's poses with the learned potential PET-MAD (86 atoms): 219 s on 16 vCPUs (AMD EPYC).", "a search for a fragment's poses among spectators with the learned potential PET-MAD (104 atoms): 1,147 s on 16 vCPUs (Intel Xeon).", "r²SCAN+rVV10 single point on a slab in our DFT code, with a search for lower electronic states, 3 runs (102 to 104 atoms): 121 to 190 s each on 16 vCPUs (AMD EPYC).", "optB88-vdW single point on a slab in our DFT code, with a search for lower electronic states, 3 runs (102 to 104 atoms): 65 to 160 s each on 16 vCPUs (AMD EPYC, Intel Xeon).", "RPBE single point on a slab in our DFT code, with a search for lower electronic states, 3 runs (102 to 104 atoms): 31 to 36 s each on 16 vCPUs (AMD EPYC, Intel Xeon).", "rev-vdW-DF2 force constants of an adsorbate by finite differences in our DFT code (104 atoms): 454 s on 16 vCPUs (Intel Xeon)."]}